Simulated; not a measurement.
{"formula": "Sc2Se3", "space_group": "P-1", "property": "refractive index and optical absorption", "method": {"name": "r²SCAN by independent particles, moved to HSE06's gap, without excitons, local fields, phonons or spin–orbit coupling", "program": "dft", "known_error": "In our tests on 54 crystals with direct gaps over 1.2 eV, it missed the refractive index measured below the gap by 3% on average, while Abbe numbers were about a quarter too high, and absorption near the edge was often only half the measured."}, "notes": ["The onsets share the error of HSE06's gap. In our tests on 150 semiconductors to which it gave 1 to 4 eV, HSE06 missed the measured gap by 0.3 eV on average, and was up to about 1 eV too narrow in ionic ones.", "The remaining notes are on the crystal's structure and ground state.", "The gap in r²SCAN is typically 20 to 30% too narrow, by our tests."], "caution": "Some of these results are doubtful; see the notes after them.", "structure": {"cell": {"a": 6.676, "b": 6.679, "c": 12.823, "alpha": 94.93, "beta": 94.99, "gamma": 120.01}, "sites": [["Sc", "1a", 0, 0, 0], ["Sc", "1h", 0.5, 0.5, 0.5], ["Sc", "2i", 0.0821, 0.7482, 0.2461], ["Sc", "2i", 0.172, 0.8389, 0.5165], ["Sc", "2i", 0.3324, 0.6661, 0], ["Se", "2i", 0.0407, 0.3794, 0.1235], ["Se", "2i", 0.1358, 0.1169, 0.3785], ["Se", "2i", 0.198, 0.5216, 0.6213], ["Se", "2i", 0.2875, 0.2924, 0.8784], ["Se", "2i", 0.3688, 0.0352, 0.1216], ["Se", "2i", 0.441, 0.7837, 0.3787]], "relaxed_in": "r²SCAN", "starting_structure": "a guess, made by putting other elements into another crystal's structure, and relaxing or resizing it with learned potentials"}, "values": {"refractive_index_at_long_wavelengths": 2.79, "electronic_permittivity": 7.79, "refractive_index_at_589_nm": 3.22, "refractive_index_at_589_nm_by_polarisation": {"at 21° from c": 3.18, "at 25° from a": 3.23, "at 14° from b": 3.24}, "birefringence_at_long_wavelengths": 0.051, "birefringence_at_589_nm": 0.056, "abbe_number": null, "onset_of_direct_absorption_at_1_per_μm_eV": 2.38, "onset_above_band_gap_eV": 0.73, "onset_of_direct_absorption_at_10_per_μm_eV": 2.59, "direct_absorption_at_589_nm_per_μm": 0, "efficiency_of_an_ideal_solar_cell_0.5_μm_thick_by_direct_absorption_percent": 9.7}, "ground_state": {"method": "r²SCAN", "program": "dft", "energy_above_hull_meV_per_atom": 9, "magnetic_order": "none"}, "notes_on_the_results": {"notes": ["Every transition is moved up by 0.62 eV, which makes the least direct gap 2.31 eV, as in HSE06. The band gap in HSE06 is 1.65 eV, and without phonons nothing is absorbed between the two.", "The transition across r²SCAN's least direct gap, at Γ, is weak: its Kane energy 2|p|²/m is 0.76 eV, as a mean over polarisations. That is summed over the 2 transitions within about 0.03 eV of the lowest. The first transition at that point whose mean Kane energy is 1 eV or more lies 0.09 eV higher.", "The polarisations' onsets lie close together: their spread, from where one reaches 1 per μm to where all do, is 0.04 eV.", "Up to 9 eV, the mean ε₂, smoothed, has peaks of 11 at 3.3 eV and 8.4 at 5.6 eV.", "The mean index rises by 0.6857 from 656 to 486 nm, for an Abbe number of 3.2, which doesn't count, since the crystal absorbs at or near those wavelengths.", "Sunlight (AM1.5G) offers 24.0 mA/cm² above the band gap of 1.65 eV, of which a film 500 nm thick on a mirror, with no reflection at its front, absorbs 7.9 by direct transitions. With only the radiative loss of a perfect absorber with that gap, a film's efficiency would be 9.7%. With so indirect a gap a real film also absorbs with a phonon's help, as silicon does, and could be far more efficient.", "Spin–orbit coupling, which is left out, narrows the least direct gap by 0.15 eV, and may move the onsets by as much.", "The remaining notes are on the crystal's structure and ground state.", "The crystal lies 9 meV per atom above another structure of this formula, one from the Materials Project in space group Fddd."]}, "run_times": {"this_property": ["HSE06 single point with band energies (20 atoms, 32 k-points, bands at 5 k-points): 53 s on 32 vCPUs (AMD EPYC).", "r²SCAN single point with independent-particle optics, 2 runs (20 atoms, 40 k-points): 26 s (1 k-point for the optics, 75 empty bands) and 17 min (130 empty bands) on 16 vCPUs (AMD EPYC).", "Together these used 5.0 vCPU-hours."]}}